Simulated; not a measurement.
{"formula": "Ce(CN2)F", "space_group": "Cmcm", "property": "refractive index and optical absorption", "method": {"name": "r²SCAN by independent particles, moved to HSE06's gap, without excitons, local fields, phonons or spin–orbit coupling", "program": "dft", "known_error": "We have no test on magnets, and in our tests on 54 other crystals with direct gaps over 1.2 eV, it missed the refractive index measured below the gap by 3% on average."}, "notes": ["Spin–orbit coupling, which is left out, splits a partly filled f shell, and may change the gap and this spectrum markedly.", "The onsets share the error of HSE06's gap. We have no test on such magnets, and in our tests on 44 magnetic insulators of 3d metals HSE06 missed the measured gap by 0.7 eV on average.", "The remaining notes are on the crystal's structure and ground state.", "r²SCAN leaves the 4f electron of trivalent Ce at the Fermi level, which can make an insulator a metal. A partly filled 4f shell has several states in r²SCAN, and a calculation can end in one that is up to 0.1 eV per atom above the lowest.", "r²SCAN can choose the wrong magnetic order, or give one to a crystal that really has none."], "caution": "Some of these results are doubtful; see the notes after them.", "structure": {"cell": {"a": 3.789, "b": 8.762, "c": 7.796}, "sites": [["Ce", "4c", 0, 0.2752, 0.25], ["C", "4a", 0, 0, 0], ["N", "8f", 0, 0.131, 0.5533], ["F", "4c", 0, 0.5864, 0.25]], "relaxed_in": "r²SCAN", "starting_structure": "a calculated one from the Open Quantum Materials Database"}, "values": {"refractive_index_at_long_wavelengths": 1.93, "electronic_permittivity": 3.71, "refractive_index_at_589_nm": 1.96, "refractive_index_at_589_nm_by_polarisation": {"along a": 1.81, "along b": 2.17, "along c": 1.88}, "birefringence_at_long_wavelengths": 0.34, "birefringence_at_589_nm": 0.36, "abbe_number": 38, "onset_of_direct_absorption_at_1_per_μm_eV": 3.58, "onset_above_band_gap_eV": 0.05, "onset_of_direct_absorption_at_10_per_μm_eV": 5.91, "direct_absorption_at_589_nm_per_μm": 0, "efficiency_of_an_ideal_solar_cell_0.5_μm_thick_by_direct_absorption_percent": 0.8}, "ground_state": {"method": "r²SCAN", "program": "dft", "energy_above_hull_meV_per_atom": 0, "magnetic_order": "antiferromagnetic", "kind_of_order_is_decided_in_this_method": false}, "notes_on_the_results": {"notes": ["Every transition is moved up by 2.58 eV, which makes the least direct gap 3.53 eV, as in HSE06. That is also its band gap.", "The transition across r²SCAN's least direct gap is forbidden or nearly so: its Kane energy 2|p|²/m is under 0.01 eV. No transition at that point up to 3.0 eV higher has a mean Kane energy of 1 eV.", "Some polarisation reaches 1 per μm at 3.54 eV, and at 3.63 eV all of them do, a spread of 0.09 eV. By axis, it is first reached at 3.56 eV along a, 3.60 eV along b and 3.56 eV along c.", "Up to 11 eV, the mean ε₂, smoothed by 0.1 eV, has peaks of 0.24 at 3.7 eV, 0.41 at 4.4 eV, 2.9 at 7.0 eV and 5.0 at 9.8 eV.", "The shift exceeds the gap that it corrects, so the strength of the absorption near the edge is uncertain. Where that absorption is strong, the index is uncertain too, even at long wavelengths. In a magnet one shift for all transitions is crude, and those within an ion's own shell, which colour many such crystals, are missing. Its magnetic order, with its orbitals, has less symmetry than the given structure, and so adds to any difference between polarisations. Domains, or warmth, would average that part out. Local fields, which are strong in a molecule or a molecular ion, would lower the index most along its bonds, and can halve the birefringence. r²SCAN misplaces the f levels of Ce, so the transitions from or to them are unreliable.", "The order of its spins splits polarisations that the given structure makes alike, so the spread of the onsets is unsure, and the birefringence may owe something to that order.", "The remaining notes are on the crystal's structure and ground state.", "The magnetic order is undecided, since the lowest states are too close to rank with confidence.", "The gap depends on the order: in r²SCAN and on the same k-points, another state, with a net moment of 1.0 μB per formula unit, has a gap that is 0.17 eV narrower.", "Beside the open 4f shell of trivalent Ce, the gap in r²SCAN usually opens at the 4f levels, and one of this size was typically a third of HSE06's in our tests."]}, "run_times": {"this_property": ["HSE06 single point with band energies (20 atoms, 40 k-points, bands at 6 k-points, spin-polarised): 16 min on 16 vCPUs (Intel Xeon).", "r²SCAN single point with independent-particle optics, 2 runs (20 atoms, 160 k-points, spin-polarised): 5.0 min (1 k-point for the optics, 74 empty bands) and 28 min (106 empty bands, k·p interpolation between the k-points) on 16 vCPUs (Intel Xeon).", "Together these used 13 vCPU-hours."]}}